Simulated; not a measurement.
{"formula": "Ba3Rh2Bi4", "space_group": "C2/m", "property": "relaxed structure and formation energy", "method": {"name": "r²SCAN+rVV10", "program": "our DFT code"}, "notes": ["A learned potential took the relaxation's first steps, and DFT finished it. No distortion of lower symmetry was looked for, except any that an order of spins or orbitals brings, so the crystal may be unstable against one.", "The hull is built from a list of measured and predicted phases of these elements, in the same method. Most of those were relaxed by a learned potential and then loosely by DFT, which in a few left the potential's cell as it was.", "In our tests the cohesive energies of 22 transition metals missed by 0.4 eV per atom on average, and a compound carries its elements' errors in proportion.", "Without spin–orbit coupling, which lowers free atoms of Tl, Pb, Bi and Po, the cohesive energy is too high.", "The states at the Fermi level are averaged over about 0.1 eV.", "A label such as Ba1 counts that element's sites, in the structure's order.", "The formation energy is relative to bcc Ba, fcc Rh and rhombohedral Bi.", "Our list of phases has no other structure of this formula, so none was compared."], "structure": {"cell": {"a": 12.662, "b": 4.85, "c": 9.516, "beta": 105.25}, "sites": [["Ba", "2a", 0, 0, 0], ["Ba", "4i", 0.3865, 0, 0.312], ["Rh", "4i", 0.2937, 0, 0.6062], ["Bi", "4i", 0.1105, 0, 0.3874], ["Bi", "4i", 0.2875, 0, 0.9017]], "relaxed_in": "r²SCAN+rVV10", "before_relaxation": {"source": "a calculated one from the Alexandria database", "space_group": "C2/m", "cell": {"a": 12.754, "b": 4.917, "c": 9.659, "beta": 104.4}, "sites": [["Ba", "2a", 0, 0, 0], ["Ba", "4i", 0.386, 0, 0.3097], ["Rh", "4i", 0.2931, 0, 0.6046], ["Bi", "4i", 0.1105, 0, 0.3886], ["Bi", "4i", 0.288, 0, 0.9012]]}}, "values": {"formation_energy_eV_per_atom": -0.742, "energy_above_hull_meV_per_atom": 54, "cohesive_energy_eV_per_atom": 3.91, "band_gap_eV": 0.0, "states_at_fermi_level_per_eV_per_atom": 0.45, "unenhanced_sommerfeld_coefficient_mJ_per_K2_per_mol_of_atoms": 1.06, "density_g_per_cm3": 8.56, "volume_Å3_per_atom": 31.32, "magnetic_order": "none", "formation_energy_with_spin_orbit_eV_per_atom": -0.723, "band_gap_with_spin_orbit_eV": 0.0, "states_at_fermi_level_with_spin_orbit_per_eV_per_atom": 0.49, "dimensions_of_bonding": 3, "is_polar": false, "nearest_neighbours_Å": {"Rh–Bi": 2.68, "Ba–Rh": 3.31, "Ba–Bi": 3.54}, "neighbours": {"Ba1": "8 Bi (4 at 3.56, 2 at 3.58 and 2 at 3.99 Å) and 4 Ba at 4.36 Å", "Ba2": "4 Rh (1 at 3.31, 2 at 3.55 and 1 at 3.92 Å), 8 Bi at 3.54 to 3.77 Å and 3 Ba (1 at 3.96 and 2 at 4.36 Å)", "Rh": "4 Bi (1 at 2.68, 2 at 2.71 and 1 at 2.83 Å), 2 Rh at 3.16 Å and 4 Ba (1 at 3.31, 2 at 3.55 and 1 at 3.92 Å)", "Bi1": "3 Rh (1 at 2.68 and 2 at 2.71 Å) and 6 Ba at 3.58 to 3.75 Å", "Bi2": "1 Rh at 2.83 Å, 2 Bi at 3.35 Å and 6 Ba at 3.54 to 3.99 Å"}, "lowest_mixture_of_other_formulas": [{"formula": "BaRhBi2", "space_group": "Cmcm", "share_of_atoms": 0.593, "formation_energy_eV_per_atom": -0.675, "structure_is_from": "Alexandria"}, {"formula": "Ba5Bi4", "space_group": "Cmce", "share_of_atoms": 0.333, "formation_energy_eV_per_atom": -1.187, "structure_is_by_analogy": true}, {"formula": "Rh", "share_of_atoms": 0.074}], "energy_above_that_mixture_meV_per_atom": 54}, "notes_on_the_results": {"notes": ["The values with spin–orbit coupling rest on a further run, with no atom moved. All the others leave it out. In our tests on six compounds, our DFT code and VASP differed by 0.01 eV per atom on average in the coupling's effect on the formation energy. The coupling's change in the states at the Fermi level is only rough, above all near a band's edge, since its tetrahedra aren't corrected for the bands' curvature.", "No lower state came from starting with parallel or opposed spins."], "on_the_method": {"known_error": "On compounds with a large volume per atom in our tests, it missed measured formation enthalpies by 0.06 eV per atom and volumes by 1.7% on average. Its competing phases and elements may have used any of our builds. Put on one zero, their energies agreed within 0.13 meV per atom in nine of ten, but about one magnetic run in fifty ended in another state."}}, "run_times": {"relaxation_and_ground_state": ["The learned potential PET-MAD, first guess at the structure, which DFT may not use (9 atoms): 12 s on 4 vCPUs (AMD EPYC).", "Our DFT code, r²SCAN+rVV10 single point, 4 runs (9 atoms): from 15 s (120 k-points, light settings) to 17 s (144 k-points, light settings) on 4 vCPUs (AMD EPYC), summing to 65 s.", "Our DFT code, r²SCAN+rVV10 single point, 8 runs: from 9 s (9 atoms, 120 k-points, spin-polarised, light settings) to 19 s (18 atoms, 72 k-points, spin-polarised, light settings) on 16 vCPUs (AMD EPYC), summing to 1.9 min.", "Our DFT code, r²SCAN+rVV10 relaxation (9 atoms, 162 k-points, 5 steps): 16 s on 16 vCPUs (AMD EPYC).", "Our DFT code, r²SCAN+rVV10 single point with band energies (9 atoms, 192 k-points, bands at 229 k-points): 17 s on 16 vCPUs (AMD EPYC).", "Our DFT code, r²SCAN+rVV10 single point with density of states (9 atoms, 81 k-points, 648-point k-mesh for the density of states): 13 s on 16 vCPUs (AMD EPYC).", "Our DFT code, r²SCAN+rVV10+SOC single point with density of states (9 atoms, 81 k-points, 648-point k-mesh for the density of states): 47 s on 16 vCPUs (AMD EPYC).", "Together these used 60 vCPU-minutes."]}}